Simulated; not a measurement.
{"defect": "interstitial H", "place": "4.0 Å into the amorphous Si₃N₄ from interface 2, amorphous Si₃N₄ over amorphous Al₂O₃", "stack": "amorphous Al₂O₃ on amorphous Si₃N₄", "series": ["interstitial H in a stack of amorphous Al₂O₃ on amorphous Si₃N₄, by its depth at interface 2, amorphous Si₃N₄ over amorphous Al₂O₃"], "model": "The clean cell has 256 atoms and is 11.0 × 11.0 Å in the plane. It repeats 12 Å of amorphous Si₃N₄ and 11 Å of amorphous Al₂O₃, with no vacuum. The periodic stack has 12 Å of amorphous Si₃N₄ and 11 Å of amorphous Al₂O₃, with two abrupt interfaces and no hydrogen. Both glasses were melted and quenched together, with walls to keep their atoms from mixing, on the learned potential NEP89, and then annealed on the learned potential PET-MAD, while a restraint kept the layers from polarising along the normal. This one was chosen from 8 that r²SCAN relaxed, by their energies, gaps, built-in fields and odd coordinations. r²SCAN aged it by keeping whichever of 280 local disturbances lowered it, and relaxed its atoms and its period at a fixed area. It keeps a mean in-plane compression of 3 GPa, the interfaces' own included. The disorder of so small a cell leaves a built-in field of about 0.4 V/nm in the amorphous Si₃N₄ and 0.8 V/nm in the amorphous Al₂O₃, in r²SCAN. It is one model of many possible local structures. Its offsets depend much on the model, and shouldn't be taken for a real stack's. It puts Al₂O₃'s conduction edge over 1 eV under Si₃N₄'s, where this study's stacks of each on Si imply about 0.3 eV.", "method": "Plane-wave PAW DFT in our DFT code, with waves that fade out about a cutoff of 510 eV and end at 561, the one k-point (¼, ¼, ¼) and 0.01 eV of Gaussian smearing. The meta-GGA r²SCAN and the screened hybrid HSE06 each relaxed all the atoms, at a fixed lattice. The learned potential PET-MAD, which knows no charge, relaxed 70 starts near this site and proposed 12 forms. Rough neutral single points, and then the relaxed states' orbitals, suggested which charges could be stable with the Fermi level between about -0.2 and 4.4 eV on HSE06's scale below. No charge past ±4 was tried, nor past ±2 in a cell that differs from the clean one only by an O atom or an added H. r²SCAN relaxed the likeliest forms, and some that were built by rule, with the charge +1, 0 or −1. In each charge that it held, it also relaxed any new form among the lowest two that another learned potential found from those forms and 32 or more distortions. That search had two rounds, whose starts and forms are counted together, repeats included. The second had more and other distortions, and handed up to twice as many forms to r²SCAN. HSE06 relaxed the lowest of them and further starts, with the charge +1, 0 or −1. Each charge's lowest state was then solved again, in every functional, with a free spin and a search for lower electronic states. A charge counts only if it stays at the defect. Its periodic images are removed by this study's own solution of Komsa and Pasquarello's model, with a Gaussian charge and a fitted dipole between layers of calculated permittivity, lined up at the far atoms. As a check, HSE06 relaxed each state again in a cell of twice the area, without that search. A layer's band edges are calculated apart, in the same functional on a k-mesh, and lined up by the potential at its inner atoms. They are the bulk material's, and lack a thin layer's confinement, though a monolayer's are those of the lone sheet. A crystal's have r²SCAN's shift from spin–orbit coupling, which nothing else has, and a glass's lie in the tails of its bands. No energy has vibrations or temperature.", "known_errors": "Against 10 measured levels of dangling bonds at Si and SiC under SiO₂, HSE06 was 0.58 eV off on average (28% of the gap). That failed our check, as it did no better between like cases than predicting no change. On Si its +1/0 levels were on average 0.31 eV too low (28%), and its 0/−1 levels 0.13 eV too high (12%). Against 46 measured levels of main-group defects in bulk crystals, placed in the middle of such stacks' channels, HSE06 gave a value for 43, and was 0.13 eV off on average (7% of the gap). That missed our marks, but beat predicting no change between like cases. Against 24 measured levels of transition metals placed likewise, HSE06 was 0.18 eV off on average (13% of the gap). That passed our check. Against 9 measured levels in insulators, which are less surely assigned, HSE06 gave a value for 7, and was 0.54 eV off on average (8% of the insulator's calculated gap), mostly too low. That missed our marks, but beat predicting no change between like cases. Against 36 measured valence offsets at insulators, HSE06 was 0.73 eV off on average (36% of their size), mostly too low. That missed our marks, but beat predicting no change between like cases. HSE06's isotropic hyperfine couplings were a median of 22% from 9 measured ones. That missed our marks, but beat predicting no change between like cases. This stack's HSE06 barrier for electrons from amorphous Si₃N₄ into amorphous Al₂O₃, as a mean over its interfaces, is 1.60 eV (29% of the latter layer's calculated gap) under the difference of their measured barriers on Si, and has the opposite sign, so which side's band edge is the higher is probably wrong here. At the nitride's K centre (a dangling bond on Si with three N behind it), HSE06 had the neutral's spin on that Si, as measured, at 6 of 6 sites, and the measured negative U at 2 of 6 sites (with no value at 1). This is no independent check. A 4×4 k-mesh moved r²SCAN's formation energies of seven defects by up to 0.03 eV (about 1%) in a stack on Si that is 12 Å wide, and a Si vacancy's by 0.18 eV (about 5%) in one of 11 Å. The search for forms had one round unless the method says two, and it can miss a lower one, above all in a glass. After one round, a harder search put some charge over 0.1 eV lower in r²SCAN in 18 of 70 random defects, by 0.55 eV on average (19% of those formation energies) and up to 1.3. After two, a third round did so in 8 of 50 others, by 0.47 eV on average (23% of those formation energies) and up to 1.0. A state with fewer than two unpaired electrons had our DFT code's light search for lower electronic states, and its standard one lowered none of 180 such states. In 139 defects, VASP's r²SCAN levels on the same structures differed by 0.02 eV on average (0.8% of the first layer's HSE06 gap).", "notes": ["In HSE06's charge 0 and −1 the H is no atom or hydride, but still a proton on an anion, and each electron beyond charge +1 lies on the stack's own atoms beside it.", "In HSE06 the conduction band of amorphous Al₂O₃ reaches into the gap of amorphous Si₃N₄, to 3.31 eV, so a level or a Fermi level over that lies in that band.", "At a level outside the gap of amorphous Si₃N₄, one of the two charges would in time give its carrier to those bands. It stays at the defect here, since this thin cell's gap is wider or its own atoms hold it."], "conventions": "Edges, levels and orbitals count from each functional's own valence edge of amorphous Si₃N₄, where that layer comes nearest to the defect. A formation energy has the Fermi level there, and exchanges atoms with H₂ molecules. Atoms keep their numbers in the clean stack. The near atoms' places count from the defect's centre, with z across the layers. Each is at its periodic image nearest that, so a bond may cross the cell's edge. An IAO charge is an atom's charge in our DFT code's intrinsic atomic orbitals. A distortion includes any shift of whole layers against each other, which so small a cell can exaggerate.", "band_edges_eV": {"HSE06": {"amorphous Si₃N₄": {"valence": 0.0, "conduction": 4.44}, "amorphous Al₂O₃": {"valence": -2.13, "conduction": 3.31}}, "HISS": {"amorphous Si₃N₄": {"valence": 0.0, "conduction": 5.27}, "amorphous Al₂O₃": {"valence": -2.33, "conduction": 4.18}}, "TASK": {"amorphous Si₃N₄": {"valence": 0.0, "conduction": 4.51}, "amorphous Al₂O₃": {"valence": -2.08, "conduction": 4.04}}, "r²SCAN": {"amorphous Si₃N₄": {"valence": 0.0, "conduction": 3.55}, "amorphous Al₂O₃": {"valence": -1.91, "conduction": 2.47}}}, "lowest held charges as the Fermi level rises through the gap of amorphous Si₃N₄": {"HSE06": ["+1", "−1"], "HISS": ["+1", "−1"], "TASK": ["+1", "−1"], "r²SCAN": ["+1", "−1"]}, "charge_transition_levels": [{"charges": "+1/0", "eV": {"HSE06": 5.24, "HISS": 5.94, "TASK": 4.94, "r²SCAN": 4.42}, "against amorphous Si₃N₄": {"over the conduction edge": ["HSE06", "HISS", "TASK", "r²SCAN"]}, "in_HSE06": {"both_charges_can_be_the_lowest": false, "mass_weighted_distortion_angstrom_root_u": 10.8, "note": "The two charges differ in their bonds, so the distortion and any relaxation energy include that rebonding, which may have a barrier.", "from the edges of amorphous Si₃N₄, eV": {"over_valence": 5.24, "under_conduction": -0.8}, "from the edges of amorphous Al₂O₃, eV": {"over_valence": 7.37, "under_conduction": -1.93}, "eV in a cell of twice the area": 5.25}}, {"charges": "+1/−1", "eV": {"HSE06": 2.86, "HISS": 3.47, "TASK": 2.29, "r²SCAN": 2.15}, "against amorphous Si₃N₄": {"in the gap": ["HSE06", "HISS", "TASK", "r²SCAN"]}, "in_HSE06": {"both_charges_can_be_the_lowest": true, "mass_weighted_distortion_angstrom_root_u": 9.7, "note": "The two charges differ in their bonds, so the distortion and any relaxation energy include that rebonding, which may have a barrier.", "from the edges of amorphous Si₃N₄, eV": {"over_valence": 2.86, "under_conduction": 1.58}, "from the edges of amorphous Al₂O₃, eV": {"over_valence": 4.99, "under_conduction": 0.45}, "eV in a cell of twice the area": 2.89}}, {"charges": "0/−1", "eV": {"HSE06": 0.48, "HISS": 1.01, "TASK": -0.35, "r²SCAN": -0.12}, "against amorphous Si₃N₄": {"in the gap": ["HSE06", "HISS"], "under the valence edge": ["TASK", "r²SCAN"]}, "in_HSE06": {"both_charges_can_be_the_lowest": false, "mass_weighted_distortion_angstrom_root_u": 6.1, "note": "The two charges differ in their bonds, so the distortion and any relaxation energy include that rebonding, which may have a barrier.", "from the edges of amorphous Si₃N₄, eV": {"over_valence": 0.48, "under_conduction": 3.97}, "from the edges of amorphous Al₂O₃, eV": {"over_valence": 2.6, "under_conduction": 2.83}, "at the fixed atoms of charge 0": {"vertical_level_eV": 1.77, "relaxation_energy_eV": 1.3}, "eV in a cell of twice the area": 0.54}}], "U = E(q+1) + E(q−1) − 2E(q), in eV, by q": {"0": {"HSE06": -4.76, "HISS": -4.93, "TASK": -5.29, "r²SCAN": -4.54}}, "agreement_of_the_functionals": {"formation_energies_of_one_sign": "3 of 3"}, "run_times": ["r²SCAN relaxation in our DFT code (256 atoms): 40 s on 16 vCPUs (AMD EPYC).", "search of the defect's forms with the learned potential PET-MAD, 2 runs (257 atoms): 390 to 618 s each on 16 vCPUs (AMD EPYC).", "r²SCAN single point with a search for lower states in our DFT code (256 atoms): 75 s on 16 vCPUs (AMD EPYC).", "r²SCAN rough single points on the proposed forms in our DFT code, 3 runs (257 atoms): 52 to 95 s each on 16 vCPUs (AMD EPYC 9755, Intel Xeon 6975P-C).", "r²SCAN relaxation in our DFT code, 21 runs (256 to 257 atoms): 10 to 18 s each on one H100.", "relaxations with a learned potential, and not DFT, 4 runs (257 atoms): 8 to 14 s each on one shared H100.", "r²SCAN single point with a search for lower states in our DFT code, 4 runs (257 atoms): 10 to 13 s each on one H100.", "HSE06 relaxation in our DFT code (256 atoms): 243 s on 16 vCPUs (AMD EPYC).", "HSE06 single point with a search for lower states in our DFT code (256 atoms): 25 s on one H200.", "HSE06 relaxation in our DFT code, 6 runs (257 to 513 atoms): 13 to 76 s each on one H100.", "HSE06 single point with a search for lower states in our DFT code, 4 runs (257 atoms): 26 to 33 s each on one H100.", "HISS single point with a search for lower states in our DFT code, 3 runs (257 atoms): 40 to 45 s each on one H100.", "HISS single point with a search for lower states in our DFT code (256 atoms): 45 s on one H200.", "TASK single point with a search for lower states in our DFT code, 3 runs (257 atoms): 10 to 12 s each on one H100.", "TASK single point with a search for lower states in our DFT code (256 atoms): 76 s on 16 vCPUs (AMD EPYC).", "HSE06 relaxation in our DFT code (512 atoms): 19 s on one H200."]}